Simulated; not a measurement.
{"formula": "V3Fe", "space_group": "Fm-3m", "property": "core-level shift in X-ray photoemission", "of": {"line": "V 2p", "reference": "vanadium, in space group 229"}, "method": {"name": "r²SCAN without spin–orbit coupling, with a core electron lifted to the Fermi level on one atom in a supercell of 32 atoms, and the valence electrons relaxed (ΔSCF). Our own script subtracts the reference crystal's result", "program": "VASP 6.6.1", "known_error": "Our only tests on magnets were ten lines of Fe, Co, Ni, NiO, Co₃Sn₂S₂, CuBi₂O₄ and VN (to which r²SCAN gives moments), of which divalent Cu's lay 1.5 eV below the measured one, and the others from 0.7 below to 0.4 above, while in ionic oxides without moments most lines were about 1 eV too high."}, "notes": ["The sites of V are numbered as the structure lists them, and a value without a site is the mean over its atoms.", "A positive shift is a higher binding energy than the reference's. The initial-state part is from the level's depth in the ground state, and the screening part is positive where the hole is screened less well than in the reference. Satellites, vibrations and surfaces are left out.", "The level's depth is from the crystal's own cell, and the screening part from two runs of the supercell with the same settings, with the hole and without. There the hole's atom is a species of its own, and the others may have softer PAW files.", "The reference was calculated at its measured structure.", "The remaining notes are on the crystal's structure and ground state.", "r²SCAN puts the magnetic metals Cr, Fe and Co too low in energy beside many of their compounds, so one that has been made can seem unstable, most of all where that element is among its competing phases.", "r²SCAN can give a metal moments that are too large, or that the real one lacks, and can choose the wrong order."], "caution": "The crystal's structure or ground state is in some doubt; see the notes after the results.", "structure": {"cell": {"a": 5.861}, "sites": [["V", "4a", 0, 0, 0], ["V", "8c", 0.25, 0.25, 0.25], ["Fe", "4b", 0.5, 0.5, 0.5]], "relaxed_in": "r²SCAN", "starting_structure": "a calculated one from the Open Quantum Materials Database"}, "values": {"binding_energy_from_the_fermi_level_eV": 511.98, "binding_energy_shift_eV": -0.12, "initial_state_part_eV": -0.12, "screening_part_eV": 0.0, "binding_energy_from_the_fermi_level_by_site_eV": {"V1": 511.69, "V2": 512.13}, "binding_energy_shift_by_site_eV": {"V1": -0.41, "V2": 0.03}, "initial_state_part_by_site_eV": {"V1": -0.6, "V2": 0.12}, "screening_part_by_site_eV": {"V1": 0.19, "V2": -0.09}, "counted_from": "the Fermi level", "reference_counted_from": "the Fermi level"}, "ground_state": {"method": "r²SCAN", "program": "our DFT code", "energy_above_hull_meV_per_atom": 23, "magnetic_order": "ferrimagnetic"}, "notes_on_the_results": {"notes": ["The spins were started in the crystal's ferrimagnetic order. The reference, vanadium, is calculated with no moments allowed, so any shift includes what the moments themselves do. The calculated moment on V, if it is real, would split the line into a multiplet. That is left out, since the level is averaged over both spins, so a spectrum's tallest peak may lie elsewhere. The hole changes its atom's valence moment from 1.0 to 1.6 μB at V1 and from 0.9 to 2.2 μB at V2. A real line then has satellites, and this is the energy of its best screened part.", "The remaining notes are on the crystal's structure and ground state.", "The crystal lies 23 meV per atom above another structure of this formula, one built by analogy with a form of Mn₃Fe, in space group P4/mmm.", "Another structure of this formula, one from the Materials Project in space group Pm-3n, lies 10 meV per atom below the crystal."]}, "run_times": {"this_property": ["VASP, r²SCAN ground state with its core levels, 2 runs: 14 s (1 atom, 25×25×25 k-mesh) and 1.8 min (4 atoms, 16×16×16 k-mesh, spin-polarised) on 16 vCPUs.", "VASP, r²SCAN ΔSCF core-level binding energy from a ground state and a core-hole run, 3 runs (4×4×4 k-mesh): from 2.9 min (27 atoms) to 18 min (32 atoms, spin-polarised) on 16 vCPUs, summing to 32 min.", "Together these used 9.1 vCPU-hours.", "Its runs, timed or not, include those on its reference."]}}